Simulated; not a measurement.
{"formula": "SrCuBi", "space_group": "P6_3/mmc", "property": "dilute substitutional solute", "of": {"solute": "P"}, "method": {"name": "r²SCAN+rVV10 supercell, relaxed in a fixed cell and corrected for its strain", "program": "dft", "known_error": "In pure non-magnetic metals, plain r²SCAN missed 22 measured heats of solution by 0.13 eV on average and up to 0.5, 32 changes of volume by 0.6 Å³ and up to 3.8, with transition metals' the worst, and 18 bindings with a vacancy by 0.07 eV and up to 0.2, and all three heats at saturation were 0.3 to 0.7 eV too high; no compound was checked."}, "notes": ["One atom of P took the place of one of Bi or Cu or Sr in a supercell of 48 atoms that repeats every 11.9 Å, and the atoms were relaxed in the fixed cell. Each of three unlike sites was calculated.", "The values leave out spin–orbit coupling."], "caution": "Some of these results are doubtful; see the notes after them.", "values": {"replaces": "Bi", "heat_of_solution_from_its_element_eV": -0.83, "chemical_potential_of_the_replaced_atom_for_that_heat_from_its_element_eV": -0.19, "heat_of_solution_at_saturation_eV": 0.22, "change_of_volume_Å3_per_solute_atom": -21.0}, "structure": {"cell": {"a": 4.61, "c": 8.85}, "sites": [["Sr", "2a", 0, 0, 0], ["Cu", "2c", "1/3", "2/3", 0.25], ["Bi", "2d", "1/3", "2/3", 0.75]], "relaxed_in": "r²SCAN+rVV10", "starting_structure": "a calculated one from the Materials Project"}, "ground_state": {"method": "r²SCAN+rVV10", "program": "dft", "energy_above_hull_meV_per_atom": 40, "magnetic_order": "none"}, "notes_on_the_results": {"notes": ["Its heat of solution on Bi is −0.83 eV, counted from black P (space group Cmce; measured enthalpies usually start from red P or else from white P, which lies higher), so dissolving it gives off heat. By these energies the host lies above a mixture of other phases, and so can't grow in equilibrium. The conditions that those would set stand in for its growth, with a chemical potential, counted from the element at 0 K, of −0.19 eV for Bi. The heat would be 0.59 eV on Cu and 2.08 eV on Sr. At saturation the heat on Bi is 0.22 eV, with chemical potentials, counted from the elements at 0 K, of −1.04 eV for P and −0.19 eV for Bi, in equilibrium with elemental Cu, solid Sr₁₁Bi₁₀ from the Materials Project, solid Sr₂Bi₃ from the Materials Project and solid SrCuP from the Materials Project. The higher the heat at saturation, the less dissolves. The host lies 40 meV per atom above its competing phases of other formulas, and is taken as level with them for the chemical potentials, which is a convention: setting them by the host and some of those phases could move a heat by many times that much.", "With the P on Bi, relaxing moves the nearest atoms: 3 Cu by 0.34 Å inwards. The P stays on the site, and as nearest neighbours has 3 Cu at 2.32 Å. By the cell's stress and the host's bulk modulus, each atom of P would shrink the crystal by 21.0 Å³, or 77% of a mean atom's volume. For the fixed cell's strain, 0.04 eV has been taken off its energy there. For a large misfit, larger cells changed the heats by up to 0.2 eV in our three tests, and may change them by more. This state has no moments, and no run started with one on the solute.", "On Cu the P would change the volume by +8.8 Å³, and has 3 Bi at 2.86 to 2.95 Å and 6 Sr at 3.29 to 3.39 Å.", "With the P on Sr, a check fails. It seems to shift the Fermi level of so small a supercell, which can make its energy far too high. That bears only on a much dearer site's figure.", "No site between the atoms was calculated. Each cell was relaxed again after the P had been pushed 0.3 Å off its place, so that no symmetry could hold it. That lowered the cell's energy by 1.80 eV for the lone P on Sr, and the results above are for that form. A lower form may still have been missed. Zero-point motion and the entropy of vibrations are left out.", "Only the neutral solute was calculated. The host's bands only touch or overlap slightly, so the real crystal may have a gap, and a charged solute may then cost less.", "The remaining notes are on the crystal's structure and ground state.", "The ground state's bands, in r²SCAN+rVV10, touch or overlap only slightly, and that functional can close a real gap.", "Spin–orbit coupling takes the ground state's density of states at the Fermi level from 0.01 to 0.10 per eV per atom."]}, "run_times": {"this_property": ["Choice of a supercell: 3 s on 16 vCPUs (AMD EPYC).", "r²SCAN+rVV10 single point (6 atoms, 1,000 k-points): 18 s on 4 vCPUs (AMD EPYC 9R45).", "r²SCAN+rVV10 single point, 2 runs (6 atoms, 1,000 k-points): 23 to 24 s each on 4 vCPUs (AMD EPYC).", "r²SCAN+rVV10 single point, 8 runs (48 atoms): from 41 s (16 k-points, spin-polarised) to 5.0 min (5×5×5 k-mesh) on 16 vCPUs, summing to 17 min.", "r²SCAN+rVV10 relaxation in a fixed cell, 12 runs (48 atoms, 16 k-points): from 30 s (3 steps) to 5.7 min (spin-polarised, 15 steps) on 16 vCPUs (AMD EPYC), summing to 21 min.", "Together these used 10 vCPU-hours.", "Its runs, timed or not, include those on the perfect crystal, but not any shared ones behind its elements' energies and its competing phases."]}}